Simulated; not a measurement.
{"formula": "Ba2ZnN2", "space_group": "I4/mmm", "property": "point defect", "of": {"defect": "interstitial H"}, "method": {"name": "DD-RSH-CAM supercell at one k-point, with the atoms held where r²SCAN left them after a search in PBEsol, and corrected for its size", "program": "VASP 6.6.1, with our DFT code for the band gap and the permittivities, and pydefect 0.10.1 for the correction", "known_error": "Hydrogen's levels were 0.13 eV from measured ones on average in eight semiconductors."}, "notes": ["Charges from +1 to −1 were calculated, in a supercell of 60 atoms whose images lie 11.8 Å apart. There, at one mean-value k-point, away from Γ, VASP relaxed nine defect structures with PBEsol, and then, with r²SCAN, the best at each charge that the defect held. A relaxation stops, often at its first step in the second functional, once it is predicted to gain under 4 meV more in the first or 8 meV in the second, and that gain is counted. One that runs out of steps may have up to 50 meV left. The size correction (after Kumagai and Oba) uses a static permittivity of 23 to 32 by axis.", "Only its likeliest places were calculated, so a lower one may have been missed. Only the nearest neighbours are listed, so longer bonds may be left out.", "A shallow level's depth isn't the hybrid's own, since the model takes its mass and permittivity from the study in r²SCAN."], "caution": "Some of these results are doubtful; see the notes after them.", "values": {"host_band_gap_eV": 1.66, "stable_charges": [1, 0], "transition_levels": [{"charges": "+1/0", "above_valence_band_eV": 1.65, "below_conduction_band_eV": 0.01, "kind": "shallow donor"}]}, "structure": {"cell": {"a": 4.175, "c": 12.904}, "sites": [["Ba", "4e", 0, 0, 0.3444], ["Zn", "2a", 0, 0, 0], ["N", "4e", 0, 0, 0.1409]], "relaxed_in": "r²SCAN", "starting_structure": "a measured one from the Crystallography Open Database"}, "ground_state": {"method": "r²SCAN", "program": "our DFT code", "energy_above_hull_meV_per_atom": 0, "magnetic_order": "none"}, "notes_on_the_results": {"notes": ["VASP then ran DD-RSH-CAM on three of the defect's structures and on the perfect cell, with the atoms held. Those are the states that were stable in r²SCAN or might become so, and the hybrid hasn't tested any other charge. The valence-band top is the perfect cell's highest level, moved by r²SCAN's step from its k-point to the true top, and the gap of 1.7 eV is DD-RSH-CAM's by our DFT code. DD-RSH-CAM's share of exact exchange falls from 100% at short range to 16% at long range, which is the inverse of the crystal's electronic permittivity, and is half way between at 0.4 Å.", "As the Fermi level rises through the gap, the defect's charge goes from +1 to 0. (+1/0) is shallow: no deeper state of its electron was found, and a hydrogen-like model with a calculated band mass of 0.68 free-electron masses binds it by roughly 0.012 eV. No negative state was found to be stable in the gap (though −1 misses by under 0.01 eV).", "Counting from the valence-band top, the study from r²SCAN's energies, in HSE06's gap of 1.3 eV, has (+1/0) shallow, about 0.012 eV from the conduction-band bottom by a hydrogen-like model.", "At a charge of +1, it has 1 N at 1.03 Å.", "In DD-RSH-CAM some of the charge is in a band at a charge of 0, so that state is left out.", "These further numbers aren't settled. A state at a charge of 0 isn't counted, since some of the charge is in a band. If it is counted, then by DD-RSH-CAM's own states, at +1, 0 and −1, (+1/0) lies 0.07 eV below the conduction-band bottom. The energy of so spread an electron depends on the cell. At its one k-point, the perfect crystal's lowest empty level lies 0.31 eV above the conduction-band bottom, and the electron gains up to 0.26 eV by exchange with itself.", "The remaining notes are on the crystal's structure and ground state.", "At its size, the gap in r²SCAN is typically 20 to 40% too narrow, by our tests, and can be under half the real one."]}, "run_times": {"this_property": ["Our DFT code, r²SCAN DFPT permittivity and Born charges with their ground state (5 atoms, 400 k-points, further k-points of its own for the field's response): 16 s on 16 vCPUs (AMD EPYC).", "Our DFT code, RPA@r²SCAN dielectric matrix at one q-point with its ground state (5 atoms, 9 k-points, 1,010 empty bands, 150 eV screening cutoff): 12 s on 16 vCPUs (AMD EPYC).", "Our DFT code, DD-RSH-CAM single point (5 atoms, 147 k-points): 23 s on 16 vCPUs (AMD EPYC).", "Our DFT code, DD-RSH-CAM's screened stand-in single point with band energies (5 atoms, 147 k-points, bands at 1 k-point): 32 s on 16 vCPUs (AMD EPYC).", "Our DFT code, r²SCAN single point (5 atoms, 100 k-points): 3 s on 4 vCPUs (Intel Xeon 6975P-C).", "Our DFT code, HSE06 single point with band energies (5 atoms, 147 k-points, bands at 1 k-point): 31 s on 16 vCPUs (AMD EPYC).", "Our DFT code, r²SCAN single point with band energies (5 atoms, 147 k-points, bands at 4 k-points): 6 s on 4 vCPUs (AMD EPYC).", "Our DFT code, r²SCAN DFPT Γ-point phonons, permittivity and Born charges with their ground state (5 atoms, 400 k-points, further k-points of its own for the field's response): 21 s on 16 vCPUs (AMD EPYC).", "pydefect, finite-size charge corrections, 11 runs: 2 to 3 s each on 4 vCPUs (AMD EPYC), summing to 29 s.", "Its runs, timed or not, include those on the perfect crystal, and the semilocal search for the defect's structures."]}}